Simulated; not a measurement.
{"material": "A free film of polar orthorhombic (Pca2₁) ZrO2 with (100) faces, 6 layers of cations thick, in a 1×2 cell, at its crystal's own lattice, bare, doped with 1 × (1 Al for Zr and 1 F for O) in the cell", "series": ["A free film of polar orthorhombic (Pca2₁) ZrO2 with (100) faces, 6 layers of cations thick, in a 1×2 cell, at its crystal's own lattice, bare, doped with 1 × (a dopant's neutral group) in the cell. What changes is the dopant.", "A free film of ZrO2, 6 layers of cations thick, with 4 in each, at its crystal's own lattice, doped with 1 × (1 Al for Zr and 1 F for O) in the cell. What changes is the phase and its face.", "A free film of a compound in the phase polar orthorhombic (Pca2₁) with (100) faces, 6 layers of cations thick, in a 1×2 cell, at its crystal's own lattice, bare, doped with 1 × (1 Al for the host's cation and 1 F for O) in the cell. What changes is the compound."], "method": "Plane-wave PAW DFT in VASP 6.6.1, with static nuclei and a 600 eV cutoff, on a neutral periodic film of Zr23AlO47F with 14 Å of vacuum and a dipole correction. It was cut from the crystal's r²SCAN+rVV10 structure (indexed on a cell of 5.273, 5.062 and 5.085 Å at 90.0°, 90.0° and 90.0°), with a face of 5.062 × 10.169 Å at 90.0°. Energies are on a 2×1 k-mesh that is shifted off Γ. Levels are on a 2×1 one with Γ, which can miss a band's edge, and so are HSE06's energies, as differences from r²SCAN+rVV10's. One-shot HSE06 is HSE06's energy and levels on r²SCAN+rVV10's orbitals, without self-consistency. There is no vibrational energy, substrate or electrode. The cell has 24 cation sites, 4 in each layer, so the dopants aren't dilute. At each depth the learned potential PET-MAD, with an electrostatic term of ours, searched their sites and surroundings, from the undoped film's r²SCAN+rVV10 structure. The dopants stay in the named layers of cations, or for an anion beside them, and anything that only balances their charge may lie about a layer further. The middle is only 2 layers under a face's, so it isn't the bulk. It is both central layers, which dopants may share, so the sign of the vacuum's step there can depend on which the search took. r²SCAN+rVV10 relaxed the lowest few, with every atom free and steps from PET-MAD, and the other functionals' values are single points on the lowest that keeps the phase, or failing that the lowest. For the solution energy the undoped film takes up 1 cation of corundum and 1 HF and gives off 1 cation of monoclinic ZrO2 and 0.5 H2O, with molecules as free ones at 0 K. By our own mark, a doped film keeps its phase if the bonds of the half of its cations that lie furthest from the dopants are, as vectors, within 0.16 Å of the undoped film's on average.", "known_errors": ["r²SCAN+rVV10's segregation energies, against 4 estimated from annealed surfaces (Y in ZrO2 and Al2O3, Ca in MgO and Mg in Al2O3): 143% off on average (our mark is 50%), and 3 are too large in size; 4 of 4 have the right sign. This missed our marks. Their trends across dopants, and the solution energies, are unchecked.", "The crystals' ionisation energies in HSE06, one-shot or self-consistent, against 9 from photoemission on oxides and GaN: 7% off on average (our mark is 10%), and 3 are too large in size; the changes between them are 71% off (mark 50%), and 24 of 27 go the right way. This missed our marks.", "A search with twice the effort, from another seed, found a lower form, by over 0.05 eV a cell, in 3 of 35 of the dopants' depths that keep their phase. The largest gain was 1.05 eV a cell, or 70% of their mean solution energy.", "In PBEsol, Quantum ESPRESSO's energies for each area differ from VASP's by 1.1% on average, in 82 of our bare films.", "On average over the 319 of our bare ZrO2 films that had both, one-shot HSE06 differs from self-consistent HSE06 by 0.2% in the energy for each area, +0.05 eV (+0.6%) in the ionisation energy and +0.12 eV (+2.4%) in the gap.", "A dopant's own empty level may be further off. One-shot gaps are wider than self-consistent ones by 10% in TiO2, 32% in CeO2, and within 5% of them in our other compounds that had both.", "A doped film often has several nearly tied forms, and which is lowest can change the vacuum's step by 1 eV, or as much as its whole size."], "doubts": ["Some of these results are doubtful; see the notes after them."], "thickness_at_the_crystal's_density_nm": 1.58, "segregation_energy_eV_per_Al": {"about": "The film's energy with the dopants there, over that with them in its middle.", "in the top layer": {"r²SCAN+rVV10": -1.413, "r²SCAN": -1.366, "PBEsol": -1.408, "LDA": -1.502, "one-shot HSE06": -1.531, "methods_agree_on_the_sign": "yes"}, "in the second layer": {"r²SCAN+rVV10": -0.553, "r²SCAN": -0.512, "PBEsol": -0.657, "LDA": -0.826, "one-shot HSE06": -0.639, "methods_agree_on_the_sign": "yes"}}, "about_the_edges": "Against the vacuum beside each face. The film's own edges are its last filled and first empty levels, wherever in the film they lie.", "the_undoped_film's_own_edges_eV": {"r²SCAN+rVV10": {"top": {"ionisation_energy": 7.57, "electron_affinity": 3.57}, "bottom": {"ionisation_energy": 7.57, "electron_affinity": 3.57}, "gap": 4.01}, "one-shot HSE06": {"top": {"ionisation_energy": 8.34, "electron_affinity": 3.12}, "bottom": {"ionisation_energy": 8.34, "electron_affinity": 3.12}, "gap": 5.21}}, "about_the_sites": "Coordinations are Hoppe's effective ones, with their weighted bond lengths, and charges are Bader's.", "with_the_dopants": {"in the top layer": {"search": "PET-MAD relaxed 574 starts, of which 168 left the phase, and r²SCAN+rVV10 relaxed 4. Of PET-MAD's starts, 2 came from the forms that like dopants or hosts take. The others ended -0.17 (out of the phase), +0.11 and +0.23 eV from this one.", "r²SCAN+rVV10_change_in_the_bonds_far_from_them_A": 0.02, "that_change_in_each_layer_from_the_top_A": [0.36, 0.2, 0.08, 0.04, 0.02, 0.01], "solution_energy_eV_per_Al": {"r²SCAN+rVV10": -1.524, "r²SCAN": -1.53, "PBEsol": -1.42, "LDA": -1.481, "one-shot HSE06": -1.549, "methods_agree_on_the_sign": "yes"}, "change_from_the_undoped_film_in_the_top's_vacuum_over_the_bottom's_eV": {"r²SCAN+rVV10": 0.78, "r²SCAN": 0.79, "PBEsol": 0.72, "LDA": 0.72}, "the_film's_own_edges_eV": {"r²SCAN+rVV10": {"top": {"ionisation_energy": 8.38, "electron_affinity": 4.36}, "bottom": {"ionisation_energy": 7.59, "electron_affinity": 3.57}, "gap": 4.02}, "one-shot HSE06": {"top": {"ionisation_energy": 9.14, "electron_affinity": 3.92}, "bottom": {"ionisation_energy": 8.35, "electron_affinity": 3.13}, "gap": 5.23}}, "r²SCAN+rVV10_sites": [{"what": "Al", "depth_under_the_top_layer_A": 0.26, "coordination": 3.9, "bond_A": 1.773, "bader_charge_e": 2.48}, {"what": "F", "depth_under_the_top_layer_A": -1.32, "distances_to_those_before_A": [3.47], "as": "1 F on 1 cation at 1.93 Å, -0.72 e"}]}, "in the second layer": {"search": "PET-MAD relaxed 575 starts, of which 300 left the phase, and r²SCAN+rVV10 relaxed 5. Of PET-MAD's starts, 3 came from the forms that like dopants or hosts take. The others ended +0.30, +0.32 (out of the phase), +0.39 and +0.43 eV from this one.", "r²SCAN+rVV10_change_in_the_bonds_far_from_them_A": 0.01, "that_change_in_each_layer_from_the_top_A": [0.53, 0.38, 0.07, 0.02, 0.01, 0.01], "solution_energy_eV_per_Al": {"r²SCAN+rVV10": -0.664, "r²SCAN": -0.676, "PBEsol": -0.668, "LDA": -0.805, "one-shot HSE06": -0.657, "methods_agree_on_the_sign": "yes"}, "change_from_the_undoped_film_in_the_top's_vacuum_over_the_bottom's_eV": {"r²SCAN+rVV10": 0.33, "r²SCAN": 0.33, "PBEsol": 0.29, "LDA": 0.3}, "the_film's_own_edges_eV": {"r²SCAN+rVV10": {"top": {"ionisation_energy": 7.92, "electron_affinity": 3.91}, "bottom": {"ionisation_energy": 7.58, "electron_affinity": 3.57}, "gap": 4.01}, "one-shot HSE06": {"top": {"ionisation_energy": 8.69, "electron_affinity": 3.47}, "bottom": {"ionisation_energy": 8.35, "electron_affinity": 3.12}, "gap": 5.22}}, "r²SCAN+rVV10_sites": [{"what": "Al", "depth_under_the_top_layer_A": 2.88, "coordination": 4.9, "bond_A": 1.841, "bader_charge_e": 2.51}, {"what": "F", "depth_under_the_top_layer_A": 1.9, "distances_to_those_before_A": [1.86], "as": "1 F on 3 cations at 2.21 Å, -0.86 e"}]}, "in the middle": {"search": "PET-MAD relaxed 575 starts, of which 495 left the phase, and r²SCAN+rVV10 relaxed 4. Of PET-MAD's starts, 3 came from the forms that like dopants or hosts take. The others ended -0.27 (out of the phase), +0.05 and +0.25 eV from this one.", "r²SCAN+rVV10_change_in_the_bonds_far_from_them_A": 0.04, "that_change_in_each_layer_from_the_top_A": [0.02, 0.04, 0.08, 0.24, 0.16, 0.09], "solution_energy_eV_per_Al": {"r²SCAN+rVV10": -0.111, "r²SCAN": -0.164, "PBEsol": -0.011, "LDA": 0.021, "one-shot HSE06": -0.018, "methods_agree_on_the_sign": "too close to tell"}, "change_from_the_undoped_film_in_the_top's_vacuum_over_the_bottom's_eV": {"r²SCAN+rVV10": 0.05, "r²SCAN": 0.05, "PBEsol": 0.05, "LDA": 0.05}, "the_film's_own_edges_eV": {"r²SCAN+rVV10": {"top": {"ionisation_energy": 7.59, "electron_affinity": 3.57}, "bottom": {"ionisation_energy": 7.54, "electron_affinity": 3.52}, "gap": 4.02}, "one-shot HSE06": {"top": {"ionisation_energy": 8.35, "electron_affinity": 3.12}, "bottom": {"ionisation_energy": 8.3, "electron_affinity": 3.07}, "gap": 5.23}}, "r²SCAN+rVV10_sites": [{"what": "Al", "depth_under_the_top_layer_A": 7.53, "coordination": 5.9, "bond_A": 1.927, "bader_charge_e": 2.53}, {"what": "F", "depth_under_the_top_layer_A": 8.66, "distances_to_those_before_A": [1.92], "as": "1 F on 2 cations at 2.15 Å, -0.87 e"}]}}, "r²SCAN+rVV10_structure_with_the_dopants_in_the_top_layer": {"cell_A": [[5.062, 0.0, 0.0], [0.0, 10.169, 0.0], [0.0, 0.0, 29.5]], "fractional_positions": {"F": "0.8816 0.7971 0.7627", "O": "0.4368 0.0220 0.7564; 0.0082 0.2819 0.7543; 0.5059 0.5050 0.7501; 0.9188 0.0412 0.6996; 0.0083 0.5478 0.6954; 0.4209 0.7543 0.6915; 0.5035 0.2630 0.6861; 0.4483 0.0087 0.6677; 0.5180 0.5106 0.6635; 0.9975 0.2760 0.6615; 0.9129 0.8059 0.6608; 0.0685 0.5316 0.6053; 0.0418 0.0343 0.6052; 0.5059 0.7439 0.5950; 0.5464 0.2444 0.5934; 0.5175 0.9924 0.5808; 0.5387 0.4933 0.5773; 0.0207 0.7704 0.5737; 0.0691 0.2882 0.5691; 0.9467 0.0341 0.5165; 0.9557 0.5329 0.5148; 0.4715 0.7446 0.5043; 0.4771 0.2425 0.5031; 0.4724 0.9930 0.4909; 0.4804 0.4933 0.4893; 0.9503 0.7851 0.4804; 0.9549 0.2818 0.4784; 0.0553 0.0326 0.4257; 0.0555 0.5321 0.4251; 0.5299 0.7423 0.4146; 0.5347 0.2420 0.4139; 0.5292 0.9914 0.3997; 0.5297 0.4916 0.3987; 0.0515 0.7796 0.3899; 0.0578 0.2813 0.3886; 0.9644 0.0236 0.3346; 0.9662 0.5231 0.3340; 0.4859 0.7412 0.3262; 0.4861 0.2408 0.3257; 0.4869 0.9901 0.3058; 0.4886 0.4899 0.3051; 0.9698 0.7675 0.2996; 0.9688 0.2676 0.2987; 0.0052 0.0006 0.2425; 0.0065 0.5016 0.2421; 0.4983 0.7389 0.2377; 0.4971 0.2379 0.2373", "Zr": "0.6628 0.8982 0.7220; 0.2243 0.1507 0.7216; 0.7724 0.3982 0.7190; 0.7436 0.1225 0.6387; 0.7802 0.6384 0.6331; 0.2491 0.8712 0.6300; 0.2906 0.3713 0.6269; 0.2637 0.1183 0.5469; 0.2691 0.6153 0.5467; 0.7319 0.8688 0.5387; 0.7478 0.3658 0.5366; 0.7399 0.1157 0.4569; 0.7461 0.6180 0.4567; 0.2651 0.8658 0.4479; 0.2703 0.3659 0.4472; 0.2641 0.1170 0.3661; 0.2630 0.6169 0.3661; 0.7434 0.8658 0.3580; 0.7447 0.3654 0.3575; 0.7486 0.6193 0.2737; 0.7466 0.1193 0.2737; 0.2600 0.8644 0.2693; 0.2603 0.3644 0.2688", "Al": "0.3330 0.5930 0.7092"}}, "notes_on_the_results": {"doubts": ["The film with the dopants in the top layer is only metastable. Another, in which the bonds far from them change by 0.43 Å, lies 0.17 eV a cell lower in r²SCAN+rVV10. No barrier towards the lower film was calculated, so this one may only rest on a shoulder on the way there.", "The film with the dopants in the middle is only metastable. Another, in which the bonds far from them change by 0.25 Å, lies 0.27 eV a cell lower in r²SCAN+rVV10. No barrier towards the lower film was calculated, so this one may only rest on a shoulder on the way there.", "The undoped film may have such a lower form too, whether or not its own record has found one, so this doesn't show that the dopants cause it."]}, "run_times": ["a crystal's r²SCAN+rVV10 relaxation in VASP, with steps from PET-MAD, 2 runs (12 atoms): 274 to 1,361 s each on 16 vCPUs (AMD EPYC).", "a search of the faces with the learned potential PET-MAD, 4 runs (36 to 72 atoms): 157 to 364 s each on 16 vCPUs (AMD EPYC, Intel Xeon).", "a film's r²SCAN+rVV10 relaxation in VASP, with steps from PET-MAD, 17 runs (36 to 72 atoms): 656 to 1,936 s each on 16 vCPUs (AMD EPYC, Intel Xeon).", "a search of the dopants' sites with the learned potential PET-MAD, 12 runs (72 atoms): 195 to 599 s each on 32 vCPUs (AMD EPYC, Intel Xeon).", "a search of the dopants' sites with the learned potential PET-MAD, 3 runs (72 atoms): 75 to 110 s each on 8 vCPUs (AMD EPYC, Intel Xeon).", "a film's single points in VASP, in r²SCAN+rVV10, r²SCAN, PBEsol and the LDA, with Bader's charges by critic2, 4 runs (72 atoms): 1,724 to 2,111 s each on 16 vCPUs (AMD EPYC, Intel Xeon).", "a film's one-shot HSE06 single point in VASP, after one in r²SCAN+rVV10, 4 runs (72 atoms): 1,003 to 1,336 s each on 16 vCPUs (AMD EPYC, Intel Xeon).", "a crystal's single points in VASP, in r²SCAN+rVV10, r²SCAN, PBEsol and the LDA, with Bader's charges by critic2, 2 runs (10 to 24 atoms): 283 to 497 s each on 8 vCPUs (AMD EPYC).", "a crystal's one-shot HSE06 single point in VASP, after one in r²SCAN+rVV10 (24 atoms): 267 s on 16 vCPUs (AMD EPYC).", "a crystal's r²SCAN+rVV10 relaxation in VASP, with steps from PET-MAD (10 atoms): 385 s on 8 vCPUs (AMD EPYC).", "a crystal's one-shot HSE06 single point in VASP, after one in r²SCAN+rVV10, 2 runs (10 to 12 atoms): 153 to 197 s each on 8 vCPUs (AMD EPYC).", "a crystal's single points in VASP, in r²SCAN+rVV10, r²SCAN, PBEsol and the LDA, with Bader's charges by critic2 (12 atoms): 179 s on 16 vCPUs (AMD EPYC).", "a molecule's r²SCAN+rVV10 relaxation in VASP, and its single points in the other functionals, 2 runs (2 to 3 atoms): 457 to 496 s each on 16 vCPUs (AMD EPYC)."]}